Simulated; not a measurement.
{"formula": "CaGa6Te10", "space_group": "C2", "property": "effective masses", "method": {"name": "r²SCAN+rVV10 without spin–orbit coupling or phonons, as the bare bands' conductivity masses, averaged over each edge's carriers at 300 K", "program": "The DFT code and BoltzTraP2 26.3.1", "known_error": "In our tests against HSE06 with spin–orbit coupling, r²SCAN's mean masses were 8% off for the electrons of 12 semiconductors and 13% off for the holes of nine, which were mostly too light."}, "notes": ["A carrier's mass is the harmonic mean over directions.", "The distance to the next band is the least at one k-point, among the states within 0.1 eV of the edge.", "Spin–orbit coupling on its heavy atoms can change the masses markedly.", "Coordinates of k are in the reciprocal axes of the conventional cell.", "The remaining notes are on the crystal's structure and ground state.", "The gap in r²SCAN+rVV10 is typically 20 to 30% too narrow, by our tests.", "With spin–orbit coupling a gap in r²SCAN+rVV10 is usually too narrow, so it needn't be nearer the real one than the gap without."], "caution": "The crystal's structure or ground state is in some doubt; see the notes after the results.", "values": {"electron_mass_mₑ": 0.69, "electron_masses_by_direction_mₑ": {"along b": 0.46, "at 2° from [10−1]": 0.64, "at 18° from [101]": 1.6}, "electron_density_of_states_mass_mₑ": 1.6, "effective_density_of_conduction_states_at_300_K_per_cm3": 5.1e+19, "conduction_bottom_at": "near k = (0.08, 0.58, −0.28)", "distance_to_the_next_conduction_band_eV": 0.08, "hole_mass_mₑ": 0.89, "hole_masses_by_direction_mₑ": {"at 21° from [10−1]": 0.39, "along [101]": 2.4, "along b": 2.4}, "hole_density_of_states_mass_mₑ": 1.1, "effective_density_of_valence_states_at_300_K_per_cm3": 2.7e+19, "valence_top_at": "Γ", "distance_to_the_next_valence_band_eV": 0.12}, "structure": {"cell": {"a": 14.601, "b": 14.486, "c": 10.246, "beta": 89.99}, "sites": [["Ca", "4c", 0.1312, -0.0006, 0.2476], ["Ga", "4c", 0.041, 0.3378, 0.1643], ["Ga", "4c", 0.0473, 0.8258, 0.669], ["Ga", "4c", 0.1454, 0.1445, 0.9263], ["Ga", "4c", 0.2061, 0.7612, 0.3766], ["Ga", "4c", 0.2177, 0.4749, 0.3387], ["Ga", "4c", 0.2458, 0.712, 0.7521], ["Te", "2a", 0, 0.0457, 0], ["Te", "2b", 0, 0.9542, 0.5], ["Te", "4c", 0.0576, 0.505, 0.2427], ["Te", "4c", 0.0873, 0.212, 0.3356], ["Te", "4c", 0.0915, 0.7867, 0.182], ["Te", "4c", 0.1207, 0.6746, 0.5684], ["Te", "4c", 0.1282, 0.324, 0.9322], ["Te", "4c", 0.1739, 0.1248, 0.6714], ["Te", "4c", 0.1821, 0.876, 0.8268], ["Te", "4c", 0.2051, 0.4156, 0.5816], ["Te", "4c", 0.2149, 0.5902, 0.9338]], "relaxed_in": "r²SCAN+rVV10", "starting_structure": "a calculated one from the Materials Project"}, "ground_state": {"method": "r²SCAN+rVV10", "program": "dft", "energy_above_hull_meV_per_atom": 0, "magnetic_order": "none"}, "notes_on_the_results": {"notes": ["The remaining notes are on the crystal's structure and ground state.", "The ground state's band edges weren't searched for again with spin–orbit coupling, so its gap with that may be too wide."]}, "run_times": {"this_property": ["r²SCAN+rVV10 single point with band energies, 7 runs (34 atoms, 12 k-points): from 36 s (bands at 1 k-point) to 14 min (bands at 320 k-points) on 16 vCPUs, summing to 38 min.", "BoltzTraP2, band interpolation and Boltzmann transport (34 atoms, 8 bands, 636 irreducible k-points): 9 s on 4 vCPUs (AMD EPYC).", "Together these used 10 vCPU-hours."]}}